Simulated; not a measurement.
{"formula": "CaZn2As2", "space_group": "P-3m1", "property": "point defect", "of": {"defect": "Li on Zn's site"}, "method": {"name": "HSE06 supercell at one k-point, with the atoms held where r²SCAN left them after a search in PBEsol, and corrected for its size", "program": "VASP 6.6.1, with our DFT code for the band gap and the permittivities, and pydefect 0.10.1 for the correction", "known_error": "Only two deep acceptors' levels were checked, which were 0.06 and 0.13 eV deeper than measured."}, "notes": ["Charges from +1 to −1 were calculated, in a supercell of 50 atoms whose images lie 10.0 Å apart. There, at one mean-value k-point, away from Γ, VASP relaxed eight defect structures with PBEsol, and then, with r²SCAN, the best at each charge that the defect held. A relaxation stops, often at its first step in the second functional, once it is predicted to gain under 4 meV more in the first or 8 meV in the second, and that gain is counted. One that runs out of steps may have up to 50 meV left. The size correction (after Kumagai and Oba) uses a static permittivity of 18 to 21 by axis.", "Only the nearest neighbours are listed, so longer bonds may be left out.", "A shallow level's depth isn't the hybrid's own, since the model takes its mass and permittivity from the study in r²SCAN."], "caution": "Some of these results are doubtful; see the notes after them.", "structure": {"cell": {"a": 4.146, "c": 6.99}, "sites": [["Ca", "1a", 0, 0, 0], ["Zn", "2d", "1/3", "2/3", 0.3691], ["As", "2d", "1/3", "2/3", 0.7404]], "relaxed_in": "r²SCAN", "starting_structure": "a measured one from the Crystallography Open Database"}, "values": {"host_band_gap_eV": 1.28, "stable_charges": [0, -1], "transition_levels": [{"charges": "0/-1", "above_valence_band_eV": 0.01, "below_conduction_band_eV": 1.27, "kind": "shallow acceptor"}]}, "ground_state": {"method": "r²SCAN", "program": "our DFT code", "energy_above_hull_meV_per_atom": 0, "magnetic_order": "none"}, "notes_on_the_results": {"notes": ["VASP then ran HSE06 on two of the defect's structures and on the perfect cell, with the atoms held. Those are the states that were stable in r²SCAN or might become so, and the hybrid hasn't tested any other charge. The valence-band top is the perfect cell's highest level, moved by r²SCAN's step from its k-point to the true top, and the gap of 1.3 eV is HSE06's by our DFT code.", "As the Fermi level rises through the gap, the defect's charge goes from 0 to −1. (0/−1) is shallow: no deeper state of its hole was found, and a hydrogen-like model with a calculated band mass of 0.39 free-electron masses binds it by roughly 0.015 eV. No positive state was found to be stable in the gap.", "Counting from the valence-band top, the study from r²SCAN's energies, in the same gap, has (0/−1) shallow, about 0.015 eV from the valence-band top by a hydrogen-like model.", "At a charge of −1, it has 4 As at 2.56 to 2.60 Å and 3 Zn at 2.90 to 2.94 Å, where Zn had 4 As at 2.51 to 2.60 Å and 3 Zn at 3.01 Å.", "In HSE06 some of the charge is in a band at a charge of 0, so that state is left out.", "These further numbers aren't settled. A state at a charge of 0 isn't counted, since some of the charge is in a band. If it is counted, then by HSE06's own states, at 0 and −1, (0/−1) lies 0.08 eV inside the valence band. The energy of so spread a hole depends on the cell. At its one k-point, the perfect crystal's highest filled level lies 0.34 eV below the valence-band top, and the hole gains up to 0.13 eV by exchange with itself.", "The remaining notes are on the crystal's structure and ground state.", "At its size, the gap in r²SCAN is typically 20 to 40% too narrow, by our tests, and can be under half the real one."]}, "run_times": {"this_property": ["Our DFT code, r²SCAN single point (5 atoms, 144 k-points): 6 s on 4 vCPUs (AMD EPYC).", "Our DFT code, HSE06 single point with band energies (5 atoms, 196 k-points, bands at 1 k-point): 22 s on 16 vCPUs (AMD EPYC).", "Our DFT code, r²SCAN single point with band energies (5 atoms, 240 k-points, bands at 4 k-points): 5 s on 4 vCPUs (AMD EPYC).", "Our DFT code, r²SCAN DFPT Γ-point phonons, permittivity and Born charges with their ground state (5 atoms, 243 k-points, 1,125-point k-mesh for the density and further k-points of its own for the field's response): 39 s on 16 vCPUs (AMD EPYC).", "pydefect, finite-size charge corrections, 8 runs: 2 s each on 4 vCPUs (AMD EPYC), summing to 16 s.", "Its runs, timed or not, include those on the perfect crystal, and the semilocal search for the defect's structures."]}}